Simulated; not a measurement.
{"formula": "CuFeF6", "space_group": "R-3", "property": "band gap and magnetic moments under pressure", "method": {"name": "r²SCAN+U (U = 2.5 eV on Fe), from cells of slightly less and more volume with the shape and atoms relaxed, at 0 K", "program": "dft", "known_error": "In our tests of r²SCAN on nine mostly stiff crystals without moments, the gap's dE/d ln V was on average 1.0 eV from the measured one and its dE/dP 7 meV per GPa, though a soft crystal's error per GPa can be many times that, and those tests say nothing of a magnet's slopes."}, "notes": ["The remaining notes are on the crystal's structure and ground state.", "r²SCAN+U can choose the wrong magnetic order, or give one to a crystal that really has none."], "caution": "Some of these results are doubtful; see the notes after them.", "structure": {"cell": {"a": 4.998, "c": 13.205}, "sites": [["Cu", "3a", 0, 0, 0], ["Fe", "3b", 0, 0, 0.5], ["F", "18f", 0.0036, 0.3873, 0.7494]], "relaxed_in": "r²SCAN+U (U = 2.5 eV on Fe)", "starting_structure": "a calculated one from the Alexandria database"}, "values": {"gap_slope_with_pressure_meV_per_GPa": 35.6, "gap_slope_with_log_volume_eV": -1.02, "least_direct_gap_slope_with_log_volume_eV": 0.11, "log_moment_slope_with_log_volume": -0.09, "hydrostatic_bulk_modulus_GPa": 28.7}, "ground_state": {"method": "r²SCAN+U", "program": "dft", "energy_above_hull_meV_per_atom": 0, "band_gap_eV": 1.75, "magnetic_order": "ferrimagnetic"}, "notes_on_the_results": {"notes": ["With 2% less and more volume (steps of 0.02 in ln V), and the shape and atoms relaxed, in the same magnetic order, the pressure changes by +0.60 and −0.55 GPa, which is a bulk modulus of 28.7 GPa. Each 1% of volume changes a by 0.52% and c by −0.04%.", "The r²SCAN+U gap changes by +19 meV when squeezed and by −22 meV when stretched, so dE/d ln V is −1.02 eV and dE/dP is 35.6 meV per GPa.", "The least direct gap changes by −2 meV when squeezed and by +2 meV when stretched, so its dE/d ln V is 0.11 eV and its dE/dP is −4.0 meV per GPa.", "The integral of the spin density's size, which is 0.77 μB per atom, changes by +0.18% when squeezed and by −0.19% when stretched, so d ln m/d ln V is −0.09. The net moment doesn't change.", "A slope of under 1 eV in the volume is within the method's error, so even its sign is unsure.", "The remaining notes are on the crystal's structure and ground state.", "The crystal has moments on Cu, which has no U, and in our tests on such compounds the gap in r²SCAN+U was typically a third of HSE06's."]}, "run_times": {"this_property": ["r²SCAN+U relaxation in a fixed cell, 5 runs (8 atoms, 432 k-points, spin-polarised): from 7 s (1 step) to 15 s (4 steps) on 16 vCPUs (AMD EPYC), summing to 58 s.", "r²SCAN+U single point with band energies, 3 runs (8 atoms, 432 k-points, spin-polarised): from 7 s to 10 s (both of those: bands at 43 k-points) on 16 vCPUs (AMD EPYC), summing to 26 s.", "Together these used 22 vCPU-minutes."]}}